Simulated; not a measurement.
{"material": "amorphous Ge₃₇Sb₂₂Te₄₁", "family": "selector and phase-change alloys", "design": {"base": "Te", "second": "Ge", "second_percent": 37, "third": "Sb", "third_percent": 22, "fourth": null, "fourth_percent": 0}, "nominal_atomic_percent": {"Ge": 37.0, "Sb": 22.0, "Te": 41.0}, "method": "A learned potential (a NEP) cooled 6 melts of about 100 atoms (starting temperature 1200 K) at 0.7 K/ps, under 0.3 GPa, and another, PET-MAD, annealed them. r²SCAN+rVV10 then relaxed each glass's atoms and volume at 0 K. The melts were cooled under a load, which was chosen to bring six trial glasses near their measured densities. So fast a quench leaves more disorder than a real glass has, and the composition may really crystallise or unmix. The cells were relaxed in r²SCAN+rVV10 at one k-point, without spin, first by VASP and then more tightly by our DFT code, which moved a cell's atoms by up to 0.90 Å. The density, the neighbours, the spectrum and HSE06's levels are our DFT code's, of the cells as it left them. The moduli, the formation energy and any dielectric constant are VASP's, of the cells as VASP had left them. A cell counts as relaxed if no force is over 0.15 eV/Å. A learned potential proposes how the ions follow a strain or a field, and directions in which it slides are pinned. That can leave one cell's modulus a fifth too high. The moduli are Voigt's averages, an upper bound. Neighbours are counted within 0.4 Å of the sum of their covalent radii but not across four-membered rings, and their means are over the atoms. The mean bond length averages each kind of bond's median. The formation energy is from the elements' crystals and molecules, whose runs had their own cutoff and k-meshes, with no correction. The electrons' responses are plain r²SCAN's. The spectrum is our DFT code's, of independent electrons on a 2×2×2 mesh, with the empty bands raised by HSE06's shift. Tauc's line is fitted where α is 100,000 to 400,000 per cm. The index is at 1550 nm, from that spectrum alone. The index leaves out the defects' absorption, below the Tauc gap or under 0.25 eV in r²SCAN. A nearly gapless cell's index can be a fifth from the others'. The gap between a cell's HSE06 levels is left out where its gap at Γ in r²SCAN+rVV10 is under 0.25 eV, as such a cell may have a lower state with spin. In plain r²SCAN the mean gap of the cells whose HSE06 gaps are given is 0.47 eV at Γ, but 0.21 eV on the spectrum's mesh, so a gap at Γ can overstate a cell's band gap.", "check_against_measurements": {"summary": "Against measurements on chalcogenide films and glasses, this method's mean error, and its root-mean-square error in a change, were: density 3% low and 4% (32 cases, and 1 with no value); Young's modulus 14% low and 20% (32 cases); index 7% high and 11% (18 cases); dielectric constant κ 4% high and 24% (8 cases, and 2 with no value); Tauc gap 22% low and 29% (27 cases). Over amorphous materials of all sorts, they were 1% high and 2% for 50 bond lengths, and 1% high and 13% for 53 coordination numbers. Between like materials the Tauc gap did no better than predicting no change. There were too few cases to judge dielectric constant κ. No formation energy or thermal conductivity was compared. The check didn't have our DFT code's relaxation, spectra and levels, so the errors with those are untested.", "properties": {"density": {"bar": "met", "least_change_taken_as_resolved": "10%"}, "Young's modulus": {"bar": "missed, with an error in a change of 20%, against a bar of 13% and 44% for predicting no change", "least_change_taken_as_resolved": "22%"}, "refractive index": {"bar": "missed, with an error in a change of 11%, against a bar of 3.5% and 22% for predicting no change", "least_change_taken_as_resolved": "13%"}, "mean bond length": {"bar": "missed, with an error in a change of 2.7% among films, against a bar of 2% and 22% for predicting no change", "least_change_taken_as_resolved": "4%"}, "mean coordination number": {"bar": "missed, with an error in a change of 13% (15% among films), against a bar of 10% and 69% for predicting no change", "least_change_taken_as_resolved": "17%"}}, "failed": {"Tauc gap, between like materials": "an error in a change of 29%, against a bar of 9% and 24% for predicting no change"}}, "density_g_per_cm3": {"mean": 5.696, "standard_error": 0.029, "cells": 6}, "youngs_modulus_gpa": null, "refractive_index": {"mean": 5.142, "standard_error": 0.021, "cells": 6}, "tauc_gap_ev": {"mean": 0.378, "standard_error": 0.042, "cells": 6}, "mean_coordination": {"mean": 3.07, "standard_error": 0.028, "cells": 6}, "mean_bond_length_angstrom": {"mean": 2.715, "standard_error": 0.005, "cells": 6}, "formation_energy_ev_per_atom": {"mean": 0.075, "standard_error": 0.004, "cells": 6}, "reuss_lower_bound_on_youngs_modulus_gpa": null, "neighbours": {"Ge": {"Ge": {"number": 1.351, "median_distance_angstrom": 2.492}, "Sb": {"number": 0.563, "median_distance_angstrom": 2.706}, "Te": {"number": 1.82, "median_distance_angstrom": 2.691}}, "Sb": {"Ge": {"number": 0.947, "median_distance_angstrom": 2.706}, "Sb": {"number": 0.955, "median_distance_angstrom": 2.91}, "Te": {"number": 1.333, "median_distance_angstrom": 2.893}}, "Te": {"Ge": {"number": 1.642, "median_distance_angstrom": 2.691}, "Sb": {"number": 0.715, "median_distance_angstrom": 2.893}, "Te": {"number": 0.024, "median_distance_angstrom": 3.018}}}, "spectrum": {"note": "Near and below the gap it includes the defect states that so fast a quench leaves. There one cell's transition can dominate, and so coarse a mesh can exaggerate it. Points that those lowest transitions dominate are left out.", "photon_energy_ev": [0.9, 1.4, 1.9, 2.4, 2.9, 3.4], "epsilon_2": [11.616, 16.223, 18.815, 19.969, 19.497, 17.732]}, "each_cells_hse06_gap_between_levels_at_gamma_ev": [0.734, null, null, 0.566, 0.789, 0.597], "hse06_shift_of_the_spectrum_ev": 0.225, "each_cells_refractive_index": [5.138, 5.169, 5.088, 5.179, 5.115, 5.215], "notes_on_the_results": {"why_null": "Values of youngs_modulus_gpa and reuss_lower_bound_on_youngs_modulus_gpa that aren't known to be sound are left out.", "remarks": ["Cell 2 gave no response to a field. As VASP had left it, its gap in r²SCAN is under 0.25 eV, which is too narrow for a finite field.", "Cell 3 gave no response to a field. As VASP had left it, its gap in r²SCAN is under 0.25 eV, which is too narrow for a finite field.", "Cell 4 gave no response to a field. As VASP had left it, its Born charges missed their sum rule by over 0.1 e an atom, as a stalled run's can, and it is left out.", "HSE06's highest filled and lowest empty levels at Γ may be a defect's.", "HSE06's shift is how much further apart it puts the six levels on each side of the gap, on average, than r²SCAN does.", "Tauc's line is fitted to the cells' mean r²SCAN spectrum of independent electrons, raised by HSE06's shift, where α is 100,000 to 400,000 cm⁻¹.", "The cells that have a spectrum have a mean density of 5.696 g/cm³.", "These cells' mean spectrum absorbs at the index's wavelength (α is about 80,000 cm⁻¹), so that figure is the real part."]}, "run_times": ["melt and quench on a learned NEP in LAMMPS, and an anneal on PET-MAD-S 1.6, 6 runs (100 atoms): 711 to 1,038 s each on 4 vCPUs (AMD EPYC, Intel Xeon).", "r²SCAN+rVV10 relaxation in our DFT code, 6 runs (100 atoms): 66 to 160 s each on 8 vCPUs (AMD EPYC, Intel Xeon).", "r²SCAN optical spectrum and HSE06 levels in our DFT code, 6 runs (100 atoms): 111 to 279 s each on 16 vCPUs (AMD EPYC, Intel Xeon)."]}